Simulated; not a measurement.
{"formula": "Au5Ga2Sb2", "space_group": "P-1", "property": "electric field gradients and quadrupole couplings", "method": {"name": "r²SCAN", "program": "dft", "known_error": "These runs use's own PAW data, which differ from the ground state's."}, "notes": ["The gradients are for atoms at rest. Vzz is the tensor's principal value of largest size. A coupling is the size of eQVzz/h, for the isotope's tabulated quadrupole moment Q (Stone, IAEA, INDC(NDS)-0833, 2021). A site's number counts its element's sites in the structure's order.", "Spin–orbit coupling is left out, which can move the gradients at and beside Au and Sb. In our tests it moved some heavy elements' by next to nothing, and Bi's in Bi₂Se₃ by over half."], "caution": "Some of these results are doubtful; see the notes after them.", "values": {"sites": {"Au1": {"Vzz_1e21_V_per_m2": -9.67, "asymmetry": 0.08, "Vzz_axis": "at 41° to its shortest bond (to Sb)", "isotope": "197Au", "quadrupole_coupling_size_MHz": 128, "highest_NQR_line_MHz": 64.0}, "Au2": {"Vzz_1e21_V_per_m2": -7.84, "asymmetry": 0.71, "Vzz_axis": "towards a neighbouring Au", "isotope": "197Au", "quadrupole_coupling_size_MHz": 104, "highest_NQR_line_MHz": 56.0}, "Au3": {"Vzz_1e21_V_per_m2": 13.0, "asymmetry": 0.29, "Vzz_axis": "at 36° to its shortest bond (to Ga)", "isotope": "197Au", "quadrupole_coupling_size_MHz": 172, "highest_NQR_line_MHz": 87.1}, "Ga": {"Vzz_1e21_V_per_m2": -4.79, "asymmetry": 1.0, "isotope": "69Ga", "quadrupole_coupling_size_MHz": 19.8, "highest_NQR_line_MHz": 11.4}, "Sb": {"Vzz_1e21_V_per_m2": -8.37, "asymmetry": 0.59, "isotope": "121Sb", "quadrupole_coupling_size_MHz": 110, "highest_NQR_line_MHz": 31.1}}}, "structure": {"cell": {"a": 4.054, "b": 6.799, "c": 7.104, "alpha": 91.27, "beta": 106.91, "gamma": 98.09}, "sites": [["Au", "1a", 0, 0, 0], ["Au", "2i", 0.3211, 0.2988, 0.5304], ["Au", "2i", 0.4186, 0.686, 0.0526], ["Ga", "2i", 0.0152, 0.5303, 0.2575], ["Sb", "2i", 0.3312, 0.912, 0.7081]], "relaxed_in": "r²SCAN", "starting_structure": "a calculated one from the Alexandria database"}, "ground_state": {"method": "r²SCAN", "program": "dft", "energy_above_hull_meV_per_atom": 66, "magnetic_order": "none"}, "notes_on_the_results": {"notes": ["By Löwdin's projections in the DFT code, Au1's d orbitals hold 9.69 electrons, and dxy + dx²−y² − (dxz + dyz)/2 − dz² is +0.03, with z along the axis of Vzz; Au2's d orbitals hold 9.61 electrons, and dxy + dx²−y² − (dxz + dyz)/2 − dz² is +0.02, with z along the axis of Vzz; Au3's d orbitals hold 9.64 electrons, and dxy + dx²−y² − (dxz + dyz)/2 − dz² is −0.01, with z along the axis of Vzz. These counts move charge from anions to cations, so they compare only between sites with like neighbours, and to about 0.03 electron. A positive imbalance makes Vzz more positive, but uneven p orbitals, which aren't counted, often outweigh it.", "The gradient at Au1, Au2 and Au3 is less sure than the known error says. Those of linear gold(I) were 11 to 38% too small, and those of square-planar gold(III) up to 1.9 mm/s off, most of all where the measured one is near zero.", "At Ga and Sb, a coarser mesh of k-points may change the gradient by up to a quarter, or by 0.04 × 10²¹ V/m² where it is small.", "Where the asymmetry is near 1, Vzz's sign and axis say little."]}, "run_times": {"this_property": ["r²SCAN single point with electric field gradients (9 atoms, 2,352 k-points): 3.2 min on 16 vCPUs (Intel Xeon).", "r²SCAN single point with electric field gradients on a coarser k-mesh as a check (9 atoms, 1,152 k-points): 6.4 min on 16 vCPUs (Intel Xeon).", "r²SCAN single point (9 atoms, 520 k-points): 25 s on 16 vCPUs (AMD EPYC).", "Together these used 2.7 vCPU-hours."]}}